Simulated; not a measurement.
{"formula": "AgCu2SiF8", "space_group": "P-1", "property": "electronic permittivity and Born charges", "method": {"name": "HSE06 perturbation theory, with the ions held, on the structure from r²SCAN, in its magnetic order", "program": "dft", "known_error": "In our tests of HSE06 on 15 magnetic insulators, beside four in which it gave no value or didn't finish, the electronic permittivity was typically 6% from the measured one, and no crystal's mean error was much over 10%, except in two compounds of Eu, whose values were 20 and 51% too high."}, "notes": ["The indices and the reflectance, at normal incidence, hold well below the gap and above the vibrations, and the polarisability is by Clausius and Mossotti's relation. A single permittivity is a mean over directions, and the single index and the reflectance follow from the mean electronic permittivity. The principal indices are listed lowest first, and the birefringence is their spread.", "Tensors have x along a and y in the plane of a and b, and a Born tensor is that of the atom at its site's listed position, with a row for each direction of the field. An element's sites are numbered in the structure's order.", "The structure's stability wasn't tested in HSE06.", "The remaining notes are on the crystal's structure and ground state.", "r²SCAN can choose the wrong magnetic order, or give one to a crystal that really has none."], "caution": "Some of these results are doubtful; see the notes after them.", "structure": {"cell": {"a": 4.478, "b": 4.899, "c": 7.087, "alpha": 76.35, "beta": 81.3, "gamma": 78.99}, "sites": [["Ag", "1a", 0, 0, 0], ["Cu", "2i", 0.3841, 0.4982, 0.2165], ["Si", "1b", 0, 0, 0.5], ["F", "2i", 0.185, 0.8284, 0.6957], ["F", "2i", 0.272, 0.8336, 0.3512], ["F", "2i", 0.2031, 0.2689, 0.4623], ["F", "2i", 0.3623, 0.2987, 1.0042]], "relaxed_in": "r²SCAN", "starting_structure": "a calculated one from the Alexandria database"}, "values": {"electronic_permittivity": 3.5, "refractive_index": 1.87, "principal_refractive_indices": [1.539, 1.572, 2.38], "birefringence": 0.84, "reflectance_below_the_gap": 0.092, "electronic_polarisability_Å3_per_formula_unit": 16.0, "electronic_permittivity_tensor": [[2.63, -0.22, -0.84], [-0.22, 2.71, 0.82], [-0.84, 0.82, 5.17]], "born_charges_e": [{"site": "Ag", "mean": 1.14, "tensor": [[1.61, 0.17, 0.26], [0.16, 1.33, 0], [-0.19, 0.53, 0.49]]}, {"site": "Cu", "mean": 1.24, "tensor": [[1.25, 0.15, 0.07], [0.31, 1.72, -0.25], [0.44, -0.29, 0.74]]}, {"site": "Si", "mean": 4.95, "tensor": [[4.12, 0.34, -0.85], [-0.65, 3.46, 1.1], [-2.34, -0.94, 7.27]]}, {"site": "F1", "mean": -1.2, "tensor": [[-0.95, 0.09, -0.1], [0.16, -0.73, -0.1], [-0.49, 0.67, -1.93]]}, {"site": "F2", "mean": -1.62, "tensor": [[-0.96, 0.58, 0.49], [0.41, -1.59, -0.77], [0.77, -1.65, -2.32]]}, {"site": "F3", "mean": -1.59, "tensor": [[-1.2, -0.56, 0.69], [-0.09, -0.84, -0.29], [1.16, 1.0, -2.73]]}, {"site": "F4", "mean": 0.13, "tensor": [[-1.01, -0.51, -0.87], [-0.54, -0.97, 0.86], [-0.61, 0.47, 2.35]]}]}, "ground_state": {"method": "r²SCAN", "program": "dft", "energy_above_hull_meV_per_atom": 78, "magnetic_order": "ferromagnetic", "kind_of_order_is_decided_in_this_method": false}, "notes_on_the_results": {"notes": ["Where the gap without exact exchange is narrow or closed, as it is here, HSE06's electronic permittivity can be far off.", "The remaining notes are on the crystal's structure and ground state.", "The magnetic order is undecided, since the lowest states are too close to rank with confidence.", "Without a U, the gap in r²SCAN of a compound with moments on an open d shell can be several times too narrow."]}, "run_times": {"this_property": ["HSE06 single point (12 atoms, 64 k-points, spin-polarised): 23 s on 16 vCPUs (AMD EPYC).", "HSE06 DFPT permittivity and Born charges with their ground state (12 atoms, 64 k-points, further k-points of its own for the field's response, spin-polarised): 12 min on 32 vCPUs (Intel Xeon).", "Together these used 6.5 vCPU-hours."]}}